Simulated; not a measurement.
{"formula": "Ag3HfF7", "space_group": "Cm", "property": "lattice thermal conductivity", "of": {"temperature_K": 600}, "method": {"name": "the phonons' Boltzmann equation by relaxation times, with three-phonon and isotope scattering, and wave-like tunnelling between branches, on forces from r²SCAN", "program": "The DFT code and phono3py 4.13, with our own scripts for the force constants", "known_error": "In our tests near 300 K, some in PBEsol, crystals that were too anharmonic for this method or had imaginary modes came out at 0.3 to 4 times the measured value."}, "notes": ["The crystal is taken as perfectly ordered, and any mixing of its elements on one kind of site, as in a solid solution, would usually lower the conductivity, and greatly if their masses differ widely.", "An element's sites are numbered in the order in which the structure lists them.", "Wavevectors q are in the reciprocal axes of the conventional cell.", "The values leave out spin–orbit coupling.", "The remaining notes are on the crystal's structure and ground state.", "r²SCAN puts Cu's and Ag's filled d levels too high, so such a compound's gap is typically 1 to 2 eV too narrow, and can close."], "caution": "Some of these results are doubtful; see the notes after them.", "values": {"conductivity_W_per_m_K": null}, "structure": {"cell": {"a": 7.723, "b": 7.587, "c": 6.26, "beta": 119.99}, "sites": [["Ag", "2a", 0, 0, 0], ["Ag", "4b", 0.0086, 0.2142, 0.6043], ["Hf", "2a", 0.5547, 0, 0.1056], ["F", "2a", 0.3402, 0, 0.2049], ["F", "2a", 0.6288, 0, 0.8291], ["F", "2a", 0.8664, 0, 0.2779], ["F", "4b", 0.1432, 0.2883, 0.3343], ["F", "4b", 0.364, 0.1878, 0.8619]], "relaxed_in": "r²SCAN", "starting_structure": "a calculated one from the Alexandria database"}, "ground_state": {"method": "r²SCAN", "program": "dft", "energy_above_hull_meV_per_atom": 14, "magnetic_order": "none"}, "notes_on_the_results": {"notes": ["The conductivity isn't settled, since the fitted force constants give imaginary phonons, among them one of 9i cm⁻¹ at q = (0, 0, 1/4) (in the Brillouin zone of Cm), moving the atoms mostly along b, with 53% of its kinetic energy on Ag (41% on Ag2 and 12% on Ag1), 28% on F (12% on F4) and 19% on Hf, so the crystal may be unstable at 0 K in this method, though the error from the fit or the k-points can be as large in a soft mode.", "With the imaginary modes simply left out, phono3py gives 0.63 W/(m K) at 600 K, as a mean over directions, with principal values from 0.53 to 0.75. That is by relaxation times and tunnelling, and without four-phonon scattering. It may be far off, and counts as no value. In our test in DFT, five real crystals with modes of up to 110i cm⁻¹ came out at 0.3 to 1.9 times their measured conductivities.", "Its harmonic spectrum, by frozen waves, leaves it unsettled whether any mode is imaginary. The lowest came out at 10i cm⁻¹ at q = (0, 0, 1/4)."]}, "run_times": {"this_property": ["Drawing of randomly displaced supercells: 2 s on 4 vCPUs (AMD EPYC).", "r²SCAN single point, 136 runs: from 9 s (33 atoms, 4 k-points) to 32 s (55 atoms, 6 k-points) on 4 vCPUs (AMD EPYC), summing to 45 min.", "r²SCAN single point, 10 runs: from 11 s (55 atoms, 2×2×2 k-mesh) to 16 s (44 atoms, 12 k-points) on 16 vCPUs (AMD EPYC), summing to 2.3 min.", "r²SCAN DFPT permittivity and Born charges with their ground state (11 atoms, 100 k-points, further k-points of its own for the field's response): 28 s on 16 vCPUs (AMD EPYC).", "phono3py, harmonic phonons, after a fit of force constants to given forces (11 atoms, 882 q-points): 3.1 min on 16 vCPUs (AMD EPYC).", "phono3py, phonon Boltzmann transport by relaxation times with three-phonon scattering, after a fit of force constants to given forces (11 atoms, 882 q-points): 3.3 min on 16 vCPUs (Intel Xeon).", "Together these used 5.4 vCPU-hours."]}}